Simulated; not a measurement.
{"formula": "Na2NiMnO4", "space_group": "P2/m", "property": "refractive index and optical absorption", "method": {"name": "r²SCAN+U by independent particles, moved to HSE06's gap, without excitons, local fields, phonons or spin–orbit coupling", "program": "dft", "known_error": "We have no test on magnets, and in our tests on 54 other crystals with direct gaps over 1.2 eV, it missed the refractive index measured below the gap by 3% on average."}, "notes": ["In a magnet one shift for all transitions is crude, and those within an ion's own shell, which colour many such crystals, are missing.", "The onsets share the error of HSE06's gap. In our tests on 44 magnetic insulators of 3d metals, HSE06 missed the measured gap, mostly an edge of absorption, by 0.7 eV on average, and was usually too wide.", "Coordinates of k are in the reciprocal axes of the conventional cell.", "The remaining notes are on the crystal's structure and ground state.", "In our tests on oxides, the gap in r²SCAN with a U missed measured ones by 0.5 eV on average, and was about as often too wide as too narrow.", "r²SCAN+U can choose the wrong magnetic order, or give one to a crystal that really has none."], "caution": "The crystal's structure or ground state is in some doubt; see the notes after the results.", "values": {"refractive_index_at_long_wavelengths": 2.15, "electronic_permittivity": 4.61, "refractive_index_at_589_nm": 2.28, "refractive_index_at_589_nm_by_polarisation": {"at 32° from c": 2.06, "along b": 2.33, "at 14° from a": 2.43}, "birefringence_at_long_wavelengths": 0.283, "birefringence_at_589_nm": 0.369, "abbe_number": null, "onset_of_direct_absorption_at_1_per_μm_eV": 2.72, "onset_above_band_gap_eV": 0.92, "onset_of_direct_absorption_at_10_per_μm_eV": 3.46, "direct_absorption_at_589_nm_per_μm": 0, "efficiency_of_an_ideal_solar_cell_0.5_μm_thick_by_direct_absorption_percent": 5.0}, "structure": {"cell": {"a": 5.196, "b": 2.951, "c": 5.518, "beta": 108.16}, "sites": [["Na", "1a", 0, 0, 0], ["Na", "1e", 0.5, 0.5, 0], ["Ni", "1f", 0, 0.5, 0.5], ["Mn", "1g", 0.5, 0, 0.5], ["O", "2m", 0.2557, 0, 0.6964], ["O", "2n", 0.2877, 0.5, 0.3021]], "relaxed_in": "r²SCAN+U (U = 2.4 eV on Ni and 1.7 eV on Mn)", "starting_structure": "a guess, made by putting other elements into another crystal's structure, and relaxing or resizing it with learned potentials"}, "ground_state": {"method": "r²SCAN+U", "program": "dft", "energy_above_hull_meV_per_atom": 20, "magnetic_order": "ferrimagnetic", "kind_of_order_is_decided_in_this_method": false}, "notes_on_the_results": {"notes": ["Every transition is moved up by 0.95 eV, which makes the least direct gap 2.63 eV, as in HSE06. The band gap in HSE06 is 1.80 eV, and without a phonon or the flip of a spin nothing is absorbed between the two.", "The transition across r²SCAN+U's least direct gap, at the zone-boundary point k = (0.5, 0, 0), is weak: its Kane energy 2|p|²/m is 0.02 eV, as a mean over polarisations. The first transition at that point whose mean Kane energy is 1 eV or more lies 2.00 eV higher.", "Some polarisation reaches 1 per μm at 2.66 eV, and at 2.91 eV all of them do, a spread of 0.25 eV. The first polarisation lies along b and the last at 52° from c, 90° apart.", "Up to 10 eV, the mean ε₂, smoothed by 0.1 eV, has peaks of 4.8 at 3.9 eV and 5.5 at 6.7 eV.", "The mean index rises by 0.1388 from 656 to 486 nm, for an Abbe number of 9.2, which doesn't count, since the crystal absorbs at or near those wavelengths.", "Sunlight (AM1.5G) offers 19.6 mA/cm² above the band gap of 1.80 eV, of which a film 500 nm thick on a mirror, with no reflection at its front, absorbs 3.7 by direct transitions. With only the radiative loss of a perfect absorber with that gap, a film's efficiency would be 5.0%.", "The remaining notes are on the crystal's structure and ground state.", "The crystal lies 20 meV per atom above another structure of this formula, one from our own calculations in space group P2/c.", "The magnetic order is undecided, since the lowest states are too close to rank with confidence.", "The gap depends on the order: in r²SCAN+U and on the same k-points, another state, with opposed spins and no net moment, has a gap that is 0.16 eV wider."]}, "run_times": {"this_property": ["HSE06 single point with band energies (8 atoms, 96 k-points, bands at 3 k-points, spin-polarised): 8 s on 16 vCPUs (AMD EPYC).", "r²SCAN+U single point with independent-particle optics (8 atoms, 480 k-points, 240-point k-mesh for the optics, 69 bands, k·p interpolation between the k-points, spin-polarised): 45 s on 16 vCPUs (Intel Xeon).", "r²SCAN+U single point with independent-particle optics (8 atoms, 480 k-points, 1 k-point for the optics, 22 empty bands, spin-polarised): 27 s on 16 vCPUs (Intel Xeon).", "Together these used 21 vCPU-minutes."]}}